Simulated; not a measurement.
{"formula": "NiPdTaTe3", "space_group": "P2_1/m", "property": "Bader charges", "method": {"name": "r²SCAN+rVV10, with Bader's analysis of the density", "program": "our DFT code", "known_error": "In our tests on over 100 crystals, our DFT code's and VASP's mean charges of an element differed by 0.01 e in the median, and by about 0.3 e at most, in perchlorates, where our DFT code's match a calculation with all the electrons."}, "notes": ["Sites are numbered by element in the order of the structure's list, and are given only where an element's atoms differ by 0.05 e or more.", "A Bader charge is not an oxidation state: in a salt it's usually smaller, and in an alloy it also counts how the atoms share the space.", "Our own script averages the atoms' charges, and gives any maximum of the density on a bond between two like atoms of a non-metal or metalloid to those atoms.", "Electrons between the atoms, as in an electride, count as an atom's unless the density has a maximum there.", "The values leave out spin–orbit coupling."], "structure": {"cell": {"a": 7.694, "b": 3.74, "c": 10.387, "beta": 106.94}, "sites": [["Ni", "2e", 0.0427, 0.25, 0.4355], ["Pd", "2e", 0.6106, 0.25, 0.0926], ["Ta", "2e", 0.1997, 0.25, 0.6965], ["Te", "2e", 0.5674, 0.25, 0.8177], ["Te", "2e", 0.7272, 0.25, 0.4944], ["Te", "2e", 0.9717, 0.25, 0.1792]], "relaxed_in": "r²SCAN+rVV10", "starting_structure": "a calculated one, made by putting other elements into a structure from the Materials Project or the Crystallography Open Database and relaxing it with the learned potential PET-OMat"}, "values": {"mean_charges_e": {"Ni": -0.26, "Pd": -0.33, "Ta": 1.41, "Te": -0.27}, "charges_of_unlike_sites_e": {"Te1": -0.12, "Te2": -0.33, "Te3": -0.38}, "mean_basin_volumes_Å3": {"Ni": 12.2, "Pd": 19.0, "Ta": 14.5, "Te": 32.4}}, "ground_state": {"method": "r²SCAN+rVV10", "program": "our DFT code", "energy_above_hull_meV_per_atom": 0, "magnetic_order": "none"}, "run_times": {"this_property": ["Our DFT code, r²SCAN+rVV10 single point with Bader charges (12 atoms, 330 k-points): 29 s on 16 vCPUs (AMD EPYC)."]}}